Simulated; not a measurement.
{"kind": "a ferroelectric domain wall in a random alloy", "material": "Hf₀.₉₄₄Y₀.₀₂₈Nb₀.₀₂₈O₂", "phase": "the polar orthorhombic phase (Pca2₁), with its long axis a, its polar and spacer layers of oxygen stacked along b, and its polar axis c. Its non-polar parent is taken as the cubic fluorite", "condition": "on its own relaxed lattice", "wall": "180° wall on (010), with the tetragonal pattern kept and the polar layers in register", "domains": "B is A under the operation (−a,b,−c) about a cation's site of the cubic fluorite. The tetragonal pattern is the oxygen columns' alternating shift along a.", "route": "As the wall moves, each oxygen stays within its own tetrahedron of cations.", "method": "Plane-wave PAW DFT at 0 K, with no applied field and no zero-point energy, in the DFT code, whose builds are named with the runs below. The main method is r²SCAN+rVV10, on whose forces the structures were relaxed. The periodic cell has 216 sites and two walls, and is 45 Å long. It holds one random arrangement (number 1), with the guests spread evenly over the planes, and its lattice is the single domain's, relaxed in the host's shape. The wall's energy is the mean of four walls, from two cells in which the domains have changed places, so that the alloy's local preference for either domain cancels. One wall was then put at four places, 5.0 Å apart, which climbing elastic bands join. The learned potential PET-MAD proposed starts and steps. It relaxed 6 shaken copies of each single domain, 11 of each place of the wall and several starting paths for each band, and DFT tried the lowest. A copy of a single domain in which a row had reversed wasn't counted, though in a rich alloy one can be lower. The values in r²SCAN, PBEsol, LDA and HSE06 are single points on the main method's structures, stretched as each one's lattice of the pure host is, which tend to agree better than separate relaxations would. At this wall the LDA can favour the form halfway through a step, where it usually has no point. So its barriers, which count from a band's ends, can lie far under its highest climbs, as they did by 21 to 69% in three alloys that are rich in Zr. In a rich alloy the pure host's stretch leaves the other methods under stress. The DFT code's energies are on a shifted 2×2×1 k-mesh, at a cutoff of 540 eV (510 in HSE06). Its search for lower electronic states was on for each of those points, which were closed shells, without spin. A band has a well, so the mean is of the highest climbs between images, which only the main method has.", "numerical_checks": "One arrangement in a small cell is only a sample. Along one series of AlScN the wall's energy strayed from a smooth trend by up to about 20%. Barriers hold only for the cell that is named, since in AlN eight lone defects' effects on one changed by 100% of their mean size, on average, in a cell of twice the area.", "series": ["The 180° wall on (010), with the tetragonal pattern kept and the polar layers in register, moving so that each oxygen stays within its own tetrahedron of cations, in HfO₂ alloyed with Y and Nb in the ratio 1:1, in arrangement 1, changing the share of its Hf that is replaced", "The 180° wall on (010), with the tetragonal pattern kept and the polar layers in register, moving so that each oxygen stays within its own tetrahedron of cations, in HfO₂ with about 4% of its Hf replaced, in arrangement 1, changing the guests"], "lab_check": "No measured wall energy, barrier or binding energy was found for HfO₂ or ZrO₂, so these values are unchecked. Of the first twelve 180° walls calculated in Hf₀.₅Zr₀.₅O₂, the main method's lowest is the one that is locally Pbca, which is the one that has been imaged (PMC8814215). That is a weak test, since earlier calculations agree. A preprint's line scans find more La at two of HfO₂'s walls than in the domains (arXiv:2603.15041), and our mark, set beforehand, was that La paired with a vacancy binds by over 0.05 eV at more than half of the walls. It does so at four of the six that were calculated, one of them by only 0.07 eV, and the other two give no binding, since the vacancy hops. That too is weak, as it tests only a sign, and our rule for telling a hop was settled after those runs.", "doubts": ["Some of these results are doubtful; see the notes after them."], "wall_energy_mJ_per_m2": {"r²SCAN+rVV10": 454, "r²SCAN": 413, "PBEsol": 424, "LDA": 480, "HSE06": 395}, "mean_barrier_of_the_three_steps_in_both_directions_mJ_per_m2": {"r²SCAN+rVV10": 74}, "agreement": "The methods agree on the sign of the wall's energy, and span 18% of the largest value. Only r²SCAN+rVV10 gave the mean barrier to one step of the wall.", "frame": "The wall lies in the xy plane, with the domain A above it and B below, and a step moves it upwards, so that B grows. From the non-polar parent, A's cations are shifted against its anions towards +x, and B's towards −x, and at a 90° wall both towards +z as well. A row is a line of atoms along x.", "steps": [{"band": 1, "cations_beside_the_oxygens_that_move": {"Hf": 8}, "barrier_upwards_and_downwards_eV": {"r²SCAN+rVV10": [0.495, 0.149], "r²SCAN": [0.488, 0.151], "PBEsol": [0.458, 0.144], "LDA": [0.448, 0.138], "HSE06": [0.472, 0.132]}}, {"band": 2, "cations_beside_the_oxygens_that_move": {"Hf": 7, "Y": 1}, "top_over_its_first_and_last_end_eV": {"r²SCAN+rVV10": [0.044, 0.176], "r²SCAN": [0.052, 0.152], "PBEsol": [0.028, 0.144], "LDA": [-0.006, 0.158], "HSE06": [0.039, 0.112]}, "highest_climb_between_its_images_upwards_and_downwards_eV": {"r²SCAN+rVV10": [0.1, 0.18]}}, {"band": 3, "cations_beside_the_oxygens_that_move": {"Hf": 8}, "barrier_upwards_and_downwards_eV": {"r²SCAN+rVV10": [0.172, 0.384], "r²SCAN": [0.166, 0.38], "PBEsol": [0.15, 0.357], "LDA": [0.146, 0.337], "HSE06": [0.14, 0.37]}}], "in_r²SCAN+rVV10": {"lattice_Å": {"a": 5.236, "b": 5.025, "c": 5.049}, "shift_between_the_domains_as_a_share_of_the_pure_host's": 0.995, "wall's_area_in_the_cell_Å2": 52.9, "pure_host's_wall_energy_mJ_per_m2": 420, "bonds_and_charges": {"about": "An ion's neighbours are the counter-ions within 1.27 times the mean of its three shortest bonds.", "in_a_single_domain": {"O": {"least_and_most_Bader_charge": [-1.38, -1.25]}, "Hf": {"ions_by_number_of_neighbours": {"7": 68}, "shortest_mean_longest_bond_Å": [1.981, 2.145, 2.315], "least_and_most_Bader_charge": [2.72, 2.74]}, "Y": {"ions_by_number_of_neighbours": {"7": 2}, "shortest_mean_longest_bond_Å": [2.154, 2.27, 2.344], "least_and_most_Bader_charge": [2.25, 2.25]}, "Nb": {"ions_by_number_of_neighbours": {"7": 2}, "shortest_mean_longest_bond_Å": [1.895, 2.072, 2.214], "least_and_most_Bader_charge": [2.88, 2.88]}}, "within_2.9_Å_of_the_walls": {"O": {"least_and_most_Bader_charge": [-1.39, -1.34]}, "Hf": {"ions_by_number_of_neighbours": {"6": 3, "7": 13}, "shortest_mean_longest_bond_Å": [1.975, 2.15, 2.608], "least_and_most_Bader_charge": [2.72, 2.74]}}}}, "gap_on_the_k-mesh,_which_misses_Γ,_in_a_single_domain_and_with_the_walls_eV": {"r²SCAN+rVV10": [3.1, 2.9], "HSE06": [4.09, 3.9]}, "structure_in_r²SCAN+rVV10": {"about": "The atoms within 2.9 Å of the plane where the domains were joined, in Å.", "cell": [[5.049, 5.236, 0.0], [-5.049, 5.236, 0.0], [0.024, -0.163, 45.46]], "atoms": ["O 1.775 1.899 -2.833", "O -0.723 6.029 -2.880", "O 1.796 4.551 -2.274", "O 4.311 3.423 -2.317", "O 1.773 7.130 -2.843", "O -0.741 0.815 -2.882", "O -3.252 4.528 -2.299", "O -0.728 3.415 -2.269", "Hf 0.095 -0.037 -1.220", "Hf 2.631 2.764 -1.212", "Hf 0.077 5.195 -1.186", "Hf -2.422 2.742 -1.211", "O 1.352 1.143 0.002", "O -1.135 6.758 -0.174", "O 1.232 3.705 -0.031", "O 3.778 4.230 -0.068", "O 1.345 6.369 0.024", "O -1.161 1.513 -0.110", "O -3.818 3.691 -0.047", "O -1.283 4.209 0.012", "Hf -0.073 2.698 1.211", "Hf -2.666 5.078 1.278", "Hf -0.056 7.906 1.208", "Hf 2.434 5.067 1.266", "O 0.672 1.699 2.767", "O -1.663 5.885 2.778", "O 0.771 4.379 2.323", "O 3.272 3.283 2.067", "O 0.770 7.018 2.844", "O -4.322 4.392 2.291", "O -1.839 3.221 2.199"]}, "notes_on_the_results": {"doubts": ["The three steps happen to pass no Nb."]}, "run_times": ["r²SCAN+rVV10 relaxation of the unit cell, with starts or steps proposed by the learned potential PET-MAD, and its Berry phases (12 atoms): 73 s on 8 vCPUs (AMD EPYC).", "r²SCAN+rVV10 relaxations and elastic bands of a clean wall in the DFT code, with starts or steps proposed by the learned potential PET-MAD (108 atoms): 2,751 s on 8 vCPUs (AMD EPYC).", "r²SCAN+rVV10 single points, with a search for lower electronic states (108 atoms): 905 s on 8 vCPUs (AMD EPYC).", "r²SCAN+rVV10 relaxations of the alloy's two single domains, in the DFT code, with starts or steps proposed by the learned potential PET-MAD (216 atoms): 1,199 s on 16 vCPUs (Intel Xeon).", "r²SCAN+rVV10 relaxations of the alloy with the wall at one place, in the DFT code, with starts or steps proposed by the learned potential PET-MAD, 5 runs (216 atoms): 321 to 963 s each on 16 vCPUs (AMD EPYC, Intel Xeon).", "r²SCAN+rVV10 elastic bands of one step of the wall, in the DFT code, with starts or steps proposed by the learned potential PET-MAD, 3 runs (216 atoms): 2,655 to 4,662 s each on 16 vCPUs (Intel Xeon).", "r²SCAN+rVV10 single points, with a search for lower electronic states (216 atoms): 3,325 s on 16 vCPUs (AMD EPYC).", "r²SCAN relaxation of the unit cell, with starts or steps proposed by the learned potential PET-MAD, and its Berry phases (12 atoms): 61 s on 8 vCPUs (AMD EPYC).", "r²SCAN single points, with a search for lower electronic states (216 atoms): 3,434 s on 16 vCPUs (AMD EPYC).", "PBEsol relaxation of the unit cell, with starts or steps proposed by the learned potential PET-MAD, and its Berry phases (12 atoms): 63 s on 8 vCPUs (AMD EPYC).", "PBEsol single points, with a search for lower electronic states (216 atoms): 1,214 s on 16 vCPUs (Intel Xeon).", "LDA relaxation of the unit cell, with starts or steps proposed by the learned potential PET-MAD, and its Berry phases (12 atoms): 55 s on 8 vCPUs (AMD EPYC).", "LDA single points, with a search for lower electronic states (216 atoms): 868 s on 16 vCPUs (AMD EPYC).", "HSE06 relaxation of the unit cell, with starts or steps proposed by the learned potential PET-MAD (12 atoms): 63 s on 8 vCPUs (AMD EPYC).", "HSE06 single points, with a search for lower electronic states (216 atoms): 11,640 s on 32 vCPUs (Intel Xeon)."]}